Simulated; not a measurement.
{"material": "amorphous SiO₂/largely crystalline HfO₂ with an oxide layer of 50% Hg and 50% Mo", "family": "dipole layers between amorphous silica and largely crystalline hafnia", "design": {"dopant": "Mo", "codopant": "Hg", "share": 50}, "added_cations_1e14_per_cm2": {"Hg": 3.63, "Mo": 3.63}, "method": "Learned potentials made this structure. NEP89 quenched the two films, and PET-MAD relaxed them, and then, with every mass set to 25 u, melted the middle of the stack at 5000 K, held it at 3200 K for 4.5 ps, cooled it to 1400 K in 9 ps and then to 100 K, and relaxed it. r²SCAN at 500 eV (PAW, Γ point, dipole correction) then relaxed it for up to 12 steps, towards 0.12 eV/Å. Atoms tagged 0 stayed where the potentials put them, and those tagged 2 moved as one body. The undoped stacks' and crystalline oxides' values were calculated beforehand in the DFT code, with the same PAW files. A threshold shift is the vacuum step of a blank, which is the same stack with a layer of HfO₂, less this stack's.", "check_against_measurements": "This method missed its check: for six elements, differences between mean shifts were 0.32 V off, where 0.25 was allowed and predicting no change gives 0.44. That supports a large change's direction, and not its size. The other quantities are unchecked. No measured shift was compared for Hg. No measured shift was compared for Mo.", "limits": "There is no silicon channel, gate metal or fixed charge, and the layer was put at the interface by hand. The potentials have no explicit long-range electrostatics. PET-MAD's energies favour large dipoles more than r²SCAN's do, so it probably exaggerates differences between layers. The slab's free faces can set its gap. The melt's height is fixed by an assumed volume for each oxide, which the added thickness mostly repeats.", "note": "This is one small glass. Its step scatters from glass to glass by 0.6 to 1.2 V, depending on the layer, so only the mean of many is a prediction. A state's shares are as the DFT code divides it among the atoms, and another division would give other shares.", "zero_of_the_shifts": "The blank only adds HfO₂ to HfO₂, which should shift nothing, yet its vacuum step lies 0.26 ± 0.05 V from that of the stack with no layer, for an unknown cause. So the zero of these shifts is unsure by about that much, and those from the blank were mostly more negative than the measured ones.", "threshold_shift_of_all_cells_V": {"mean": -0.669, "standard_error": 0.073, "cells": 98, "mean_from_the_stack_with_no_layer": -0.416}, "r2SCAN": {"vacuum_step_hafnia_less_silica_eV": -0.792, "slab_gap_eV": 0.313, "highest_filled_state_shares": {"Si": 0.0, "O": 0.94, "Hf": 0.04, "Hg": 0.02, "Mo": 0.0}, "lowest_empty_state_shares": {"Si": 0.02, "O": 0.41, "Hf": 0.0, "Hg": 0.53, "Mo": 0.04}, "threshold_shift_V": -1.183, "largest_force_left_eV_per_angstrom": 1.319, "dopants": {"Hg": {"effective_coordination_number": 1.88, "oxygen_bond_angstrom": 2.061, "share_of_its_oxygens_on_Si": 0.43, "share_of_its_oxygens_on_Hf": 0.29}, "Mo": {"effective_coordination_number": 4.03, "oxygen_bond_angstrom": 1.783, "share_of_its_oxygens_on_Si": 0.12, "share_of_its_oxygens_on_Hf": 0.59}}, "Si_O_Si_bridges": 46, "oxygens_on_one_Si": 5, "O_O_bonds": 0}, "structure_from_the_learned_potentials": {"cell_angstrom": [10.5, 10.5, 30.0], "elements": "Si Si O O O Si O Si Si O O Si O O Si O O O O O O Si O O Si Si Si Si O O O Si O O O O Si O Si O O O O O Si O O O Si O O Si O Si O O Si O O O Si O Si O O O O O Si O Si O O O O Hf O Hf O Hf O O Hf O Hf Hf O O Hf O O O Hf O Hf O Hf O O O Hf O Hf O Hf Hf O Hf O O O O O O O O O O O O Hf O O O O Hf Hf O O Hf O O O Hf Hf Hf O Hf O O Hf O O O Hg O Mo Hg O Mo O O O Hg O O O O O O O Mo O O O Hg Mo O", "tags": "011011000100011110110110101111011001110111111100100100111010000011000100212111112222122221121212211111221112212111212121221212121222212221112211111111111111111111111111", "positions_angstrom": [[5.265, 9.789, 6.261], [7.556, 5.763, 9.285], [0.848, 5.656, 13.12], [4.364, 3.748, 6.666], [8.644, 5.323, 10.393], [0.888, 4.011, 12.834], [2.082, 4.79, 7.317], [4.171, 7.804, 8.275], [0.012, 1.104, 6.988], [3.842, 9.752, 11.875], [4.382, 6.175, 7.994], [0.307, 8.926, 5.997], [2.952, 1.602, 7.471], [3.95, 6.109, 16.649], [9.169, 8.61, 11.416], [7.386, 3.432, 13.725], [6.846, 5.578, 12.442], [5.263, 8.869, 7.639], [10.484, 3.743, 11.421], [0.421, 0.946, 14.931], [6.665, 4.502, 8.787], [3.849, 8.193, 11.445], [1.816, 2.933, 9.18], [0.81, 10.486, 6.1], [1.78, 1.557, 14.285], [8.231, 9.89, 6.234], [1.044, 6.81, 12.001], [6.596, 6.968, 11.686], [1.814, 3.16, 14.034], [1.98, 0.832, 12.802], [0.596, 0.721, 8.486], [6.462, 4.016, 12.546], [2.33, 4.051, 11.884], [3.448, 6.298, 5.625], [4.139, 8.991, 5.335], [7.835, 7.924, 12.025], [3.086, 0.642, 11.62], [6.63, 3.216, 11.085], [2.056, 1.378, 8.804], [2.532, 7.426, 11.949], [9.276, 8.321, 9.816], [9.014, 10.201, 11.694], [6.547, 6.771, 10.063], [4.877, 3.979, 12.906], [10.201, 4.877, 10.337], [4.032, 1.936, 11.671], [1.498, 8.148, 5.206], [10.365, 4.466, 8.793], [8.733, 3.75, 14.603], [6.758, 9.815, 5.575], [2.825, 8.132, 7.416], [5.759, 3.522, 9.709], [8.307, 6.558, 8.086], [2.994, 7.885, 5.808], [3.957, 8.092, 9.825], [2.581, 0.541, 10.067], [3.814, 3.563, 11.737], [8.932, 0.849, 6.625], [10.481, 8.036, 12.198], [9.318, 9.075, 5.307], [3.603, 5.219, 6.886], [0.397, 2.699, 6.878], [4.455, 2.186, 7.273], [5.073, 0.924, 6.436], [4.392, 4.159, 10.307], [0.671, 6.161, 10.557], [5.297, 2.321, 8.672], [10.45, 8.149, 7.415], [1.056, 3.74, 7.986], [5.174, 7.575, 12.113], [9.045, 8.014, 8.244], [8.076, 9.159, 7.666], [2.102, 5.666, 24.735], [1.234, 6.549, 15.715], [9.098, 5.666, 24.731], [9.452, 8.383, 19.102], [3.376, 8.196, 14.719], [3.898, 5.833, 20.673], [8.644, 1.707, 20.525], [7.382, 0.102, 20.632], [9.091, 2.857, 24.791], [2.097, 0.416, 24.741], [0.349, 1.708, 24.369], [0.353, 0.454, 22.785], [7.191, 3.157, 20.375], [9.105, 9.545, 23.271], [9.103, 0.417, 24.742], [0.348, 3.18, 22.982], [3.85, 6.956, 24.367], [2.433, 8.62, 17.328], [5.48, 7.159, 21.157], [5.6, 8.106, 24.794], [7.313, 6.303, 20.782], [5.596, 0.415, 24.727], [2.192, 8.511, 19.472], [7.358, 0.449, 22.785], [2.101, 4.293, 23.264], [6.781, 3.671, 18.564], [2.176, 4.496, 21.138], [4.983, 0.518, 16.871], [5.418, 4.926, 17.8], [5.54, 9.743, 21.14], [9.096, 4.291, 23.265], [7.336, 5.702, 22.785], [0.495, 5.874, 20.528], [3.969, 0.727, 20.621], [8.629, 4.528, 21.026], [5.593, 4.296, 23.267], [2.102, 2.858, 24.792], [6.056, 8.611, 17.376], [2.1, 8.108, 24.793], [5.798, 1.717, 20.799], [2.088, 9.81, 21.134], [6.884, 0.56, 18.662], [7.355, 8.426, 22.982], [3.643, 1.793, 18.741], [5.595, 5.664, 24.746], [0.479, 9.754, 19.172], [3.838, 0.447, 22.78], [10.017, 3.463, 13.724], [5.601, 9.537, 23.264], [5.593, 2.856, 24.792], [8.839, 6.932, 17.6], [3.851, 8.422, 22.974], [9.232, 6.983, 20.649], [3.845, 1.706, 24.361], [2.098, 3.253, 19.357], [3.847, 3.17, 22.966], [5.788, 4.563, 21.154], [7.349, 6.955, 24.369], [0.353, 8.426, 22.972], [0.355, 5.703, 22.78], [7.343, 3.176, 22.972], [0.363, 0.655, 20.607], [0.353, 6.96, 24.363], [2.102, 9.544, 23.265], [3.854, 5.699, 22.783], [5.424, 8.346, 19.401], [0.427, 1.946, 19.052], [2.159, 7.021, 20.952], [7.346, 1.71, 24.363], [9.105, 8.106, 24.794], [0.623, 7.246, 18.987], [3.016, 1.262, 15.305], [6.664, 0.111, 10.291], [4.846, 3.243, 16.54], [7.105, 10.077, 17.125], [9.76, 0.317, 13.431], [3.908, 9.738, 19.274], [3.882, 1.826, 16.871], [8.789, 9.592, 17.52], [2.18, 1.804, 20.835], [3.81, 7.18, 19.132], [9.759, 2.394, 17.478], [8.912, 5.375, 14.966], [7.893, 8.061, 15.188], [8.571, 2.949, 15.988], [9.252, 9.772, 21.099], [6.34, 6.272, 18.98], [7.443, 8.58, 19.804], [7.234, 0.342, 15.615], [8.061, 6.6, 16.032], [6.506, 5.795, 16.238], [2.118, 2.947, 17.212], [0.642, 4.595, 19.059], [1.535, 4.634, 16.294], [2.817, 7.395, 16.101], [3.848, 4.498, 19.086]]}, "structure_after_r2SCAN": {"cell_angstrom": [10.5, 10.5, 30.0], "elements": "Si Si O O O Si O Si Si O O Si O O Si O O O O O O Si O O Si Si Si Si O O O Si O O O O Si O Si O O O O O Si O O O Si O O Si O Si O O Si O O O Si O Si O O O O O Si O Si O O O O Hf O Hf O Hf O O Hf O Hf Hf O O Hf O O O Hf O Hf O Hf O O O Hf O Hf O Hf Hf O Hf O O O O O O O O O O O O Hf O O O O Hf Hf O O Hf O O O Hf Hf Hf O Hf O O Hf O O O Hg O Mo Hg O Mo O O O Hg O O O O O O O Mo O O O Hg Mo O", "tags": "011011000100011110110110101111011001110111111100100100111010000011000100212111112222122221121212211111221112212111212121221212121222212221112211111111111111111111111111", "positions_angstrom": [[5.265, 9.789, 6.261], [7.547, 5.769, 9.275], [0.83, 5.784, 13.039], [4.364, 3.748, 6.666], [8.625, 5.333, 10.396], [0.989, 4.137, 12.742], [2.082, 4.79, 7.317], [4.171, 7.804, 8.275], [0.012, 1.104, 6.988], [4.065, 9.862, 11.79], [4.382, 6.175, 7.994], [0.307, 8.926, 5.997], [2.952, 1.602, 7.471], [4.072, 6.809, 16.317], [8.969, 8.708, 11.416], [7.552, 3.447, 13.508], [6.832, 5.626, 12.331], [5.263, 8.869, 7.639], [10.603, 3.814, 11.356], [0.623, 1.006, 14.975], [6.665, 4.502, 8.787], [3.781, 8.283, 11.414], [1.831, 2.934, 9.183], [0.81, 10.486, 6.1], [1.908, 1.603, 14.18], [8.231, 9.89, 6.234], [0.929, 6.984, 11.958], [6.451, 6.998, 11.594], [1.952, 3.124, 13.674], [2.036, 0.721, 12.766], [0.596, 0.721, 8.486], [6.498, 4.08, 12.487], [2.462, 4.403, 11.824], [3.448, 6.298, 5.625], [4.139, 8.991, 5.335], [7.547, 8.12, 11.925], [3.124, 0.662, 11.592], [6.659, 3.09, 11.079], [2.056, 1.378, 8.804], [2.345, 7.77, 11.887], [9.192, 8.402, 9.835], [8.806, 10.313, 11.878], [6.482, 6.771, 9.984], [4.945, 3.946, 12.916], [10.208, 4.958, 10.31], [4.015, 2.003, 11.666], [1.498, 8.148, 5.206], [10.365, 4.466, 8.793], [8.844, 3.876, 14.473], [6.758, 9.815, 5.575], [2.825, 8.132, 7.416], [5.782, 3.492, 9.677], [8.307, 6.558, 8.086], [2.994, 7.885, 5.808], [3.917, 8.133, 9.812], [2.591, 0.536, 10.066], [3.837, 3.659, 11.741], [8.932, 0.849, 6.625], [10.256, 8.116, 12.22], [9.318, 9.075, 5.307], [3.603, 5.219, 6.886], [0.397, 2.699, 6.878], [4.455, 2.186, 7.273], [5.073, 0.924, 6.436], [4.501, 4.208, 10.334], [0.592, 6.306, 10.512], [5.297, 2.321, 8.672], [10.45, 8.149, 7.415], [1.056, 3.74, 7.986], [4.995, 7.466, 12.073], [9.045, 8.014, 8.244], [8.076, 9.159, 7.666], [2.159, 6.17, 24.368], [1.315, 7.137, 15.363], [9.154, 6.17, 24.364], [9.485, 8.939, 18.725], [3.508, 8.836, 14.391], [3.914, 6.396, 20.324], [8.748, 2.237, 20.223], [7.464, 0.65, 20.258], [9.147, 3.36, 24.424], [2.153, 0.919, 24.374], [0.405, 2.211, 24.002], [0.409, 0.958, 22.418], [7.282, 3.696, 20.005], [9.161, 10.049, 22.904], [9.159, 0.921, 24.376], [0.404, 3.684, 22.616], [3.906, 7.46, 24.0], [2.469, 9.22, 16.972], [5.527, 7.694, 20.805], [5.656, 8.61, 24.427], [7.351, 6.815, 20.435], [5.652, 0.919, 24.36], [2.218, 9.069, 19.108], [7.414, 0.952, 22.418], [2.157, 4.797, 22.896], [6.859, 4.255, 18.191], [2.212, 5.03, 20.772], [5.404, 1.384, 16.511], [5.483, 5.51, 17.456], [5.609, 10.275, 20.759], [9.152, 4.795, 22.898], [7.392, 6.206, 22.418], [0.517, 6.407, 20.163], [4.041, 1.253, 20.287], [8.722, 5.05, 20.653], [5.649, 4.799, 22.9], [2.159, 3.362, 24.425], [6.139, 9.322, 17.001], [2.156, 8.612, 24.426], [5.906, 2.222, 20.355], [2.129, 10.336, 20.762], [7.273, 1.151, 18.203], [7.411, 8.93, 22.615], [3.787, 2.368, 18.392], [5.652, 6.168, 24.378], [0.48, 10.33, 18.789], [3.894, 0.95, 22.413], [10.194, 3.559, 13.73], [5.657, 10.041, 22.897], [5.649, 3.36, 24.425], [8.88, 7.382, 17.254], [3.907, 8.926, 22.607], [9.248, 7.516, 20.245], [3.901, 2.21, 23.994], [2.188, 3.804, 19.027], [3.903, 3.674, 22.599], [5.881, 5.084, 20.769], [7.406, 7.459, 24.002], [0.409, 8.93, 22.605], [0.411, 6.207, 22.413], [7.399, 3.68, 22.605], [0.414, 1.18, 20.296], [0.409, 7.463, 23.996], [2.158, 10.048, 22.898], [3.91, 6.203, 22.416], [5.463, 8.897, 19.07], [0.541, 2.524, 18.795], [2.178, 7.559, 20.592], [7.402, 2.213, 23.996], [9.161, 8.61, 24.428], [0.654, 7.804, 18.63], [3.203, 1.499, 15.168], [6.708, 0.745, 12.853], [4.771, 3.945, 16.125], [7.216, 10.663, 16.646], [9.818, 0.192, 13.707], [3.964, 10.311, 18.891], [4.037, 2.43, 16.57], [8.834, 9.996, 16.965], [2.289, 2.334, 20.487], [3.84, 7.761, 18.806], [9.782, 2.872, 17.331], [8.978, 5.489, 14.762], [8.22, 8.333, 14.683], [8.513, 3.065, 15.809], [9.31, 10.279, 20.728], [6.366, 6.888, 18.597], [7.492, 9.182, 19.382], [7.286, 0.49, 14.86], [8.24, 6.943, 15.665], [6.588, 6.338, 15.865], [2.191, 3.487, 16.856], [0.729, 5.142, 18.673], [1.604, 5.244, 16.089], [2.881, 8.014, 15.746], [3.915, 5.075, 18.731]]}, "run_times": ["melt and quench of 2 cells with the learned potential PET-MAD, 64 runs (168 atoms): 3,523 to 6,731 s each on 4 vCPUs (AMD EPYC, Intel Xeon).", "r²SCAN relaxation, 121 runs (168 atoms): 166 to 1,417 s each on 16 vCPUs (AMD EPYC, Intel Xeon).", "HSE06 single point, 3 runs (168 atoms): 482 to 1,076 s each on 16 vCPUs (AMD EPYC, Intel Xeon)."]}